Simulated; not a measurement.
{"formula": "Sr4Pd3Au", "space_group": "Pmm2", "property": "Mössbauer parameters", "of": {"nucleus": "197Au"}, "method": {"name": "r²SCAN", "program": "dft", "known_error": "Those of linear gold(I) were 11 to 38% too small, and those of square-planar gold(III) up to 1.9 mm/s off, most of all where the measured one is near zero."}, "notes": ["Spin–orbit coupling is left out, which can move the gradients at and beside Au. In our tests it moved some heavy elements' by next to nothing, and Bi's in Bi₂Se₃ by over half.", "The line was fitted to shifts from −1.47 to +2.45 mm/s, so one outside that range may be further off."], "values": {"sites": {"Au": {"isomer_shift_mm_per_s": null, "quadrupole_splitting_mm_per_s": 2.28, "Vzz_1e21_V_per_m2": 21.2, "asymmetry": 0.26, "Vzz_axis": "along a"}}}, "structure": {"cell": {"a": 4.253, "b": 4.568, "c": 11.429}, "sites": [["Sr", "1a", 0, 0, 0], ["Sr", "1b", 0, 0.5, 0.2864], ["Sr", "1c", 0.5, 0, 0.5056], ["Sr", "1d", 0.5, 0.5, 0.7748], ["Pd", "1a", 0, 0, 0.7143], ["Pd", "1b", 0, 0.5, 0.5692], ["Pd", "1c", 0.5, 0, 0.2139], ["Au", "1d", 0.5, 0.5, 0.0681]], "relaxed_in": "r²SCAN", "starting_structure": "a calculated one from the Alexandria database"}, "ground_state": {"method": "r²SCAN", "program": "dft", "energy_above_hull_meV_per_atom": 0, "magnetic_order": "none"}, "notes_on_the_results": {"notes": ["The parameters are for atoms at rest. Velocities are for the γ ray of 77.3 keV. The splitting has the sign of eQVzz, for the ground level's tabulated quadrupole moment Q of +547 mb (Stone, IAEA, INDC(NDS)-0833, 2021).", "At Au the isomer shift comes out as +6.96 mm/s.", "By Löwdin's projections in the DFT code, Au's d orbitals hold 9.70 electrons, and dxy + dx²−y² − (dxz + dyz)/2 − dz² is −0.01, with z along the axis of Vzz. These counts move charge from anions to cations, so they compare only between sites with like neighbours, and to about 0.03 electron. A positive imbalance makes Vzz more positive, but uneven p orbitals, which aren't counted, often outweigh it.", "The isomer shift is against a source in Pt, from the density at the nucleus by a straight line that is fitted to the measured shifts of 12 sites. It misses those by nearly a fifth of their range, so the shift isn't given as a value."]}, "run_times": {"this_property": ["r²SCAN single point with electric field gradients (8 atoms, 1,800 k-points): 3.1 min on 4 vCPUs (Intel Xeon).", "r²SCAN single point with electric field gradients on a coarser k-mesh as a check (8 atoms, 800 k-points): 81 s on 4 vCPUs (Intel Xeon).", "r²SCAN single point (8 atoms, 384 k-points): 53 s on 4 vCPUs (AMD EPYC).", "Together these used 21 vCPU-minutes."]}}